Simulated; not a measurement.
{"formula": "Na3Cr3SnSe8", "space_group": "R-3m", "property": "band gap", "method": {"name": "HSE06, without phonons or spin–orbit coupling", "program": "dft", "known_error": "In our tests on 44 magnetic insulators of 3d metals, HSE06 missed the measured gap, mostly an edge of absorption, by 0.7 eV on average, and was usually too wide."}, "notes": ["The least direct gap is taken within one spin.", "HSE06 can open a false gap in a magnetic chalcogenide, pnictide or intermetallic compound of V, Cr, Fe, Co or Ni that is really a metal, or make a real gap far too wide: in one of our tests three times the measured one.", "HSE06 with spin–orbit coupling isn't set up here for magnets.", "Spin–orbit coupling, which is left out, may change this gap.", "The remaining notes are on the crystal's structure and ground state.", "The ground state's two gaps alone don't show whether spin–orbit coupling has inverted the bands.", "r²SCAN can choose the wrong magnetic order, or give one to a crystal that really has none."], "caution": "The crystal's structure or ground state is in some doubt; see the notes after the results.", "structure": {"cell": {"a": 7.535, "c": 20.605}, "sites": [["Na", "9d", 0.5, 0, 0.5], ["Cr", "9e", 0.5, 0, 0], ["Sn", "3a", 0, 0, 0], ["Se", "6c", 0, 0, 0.2664], ["Se", "18h", 0.1591, 0.8409, 0.5967]], "relaxed_in": "r²SCAN", "starting_structure": "a calculated one from the Alexandria database"}, "values": {"band_gap_eV": 0.62, "gap_type": "between opposite spins", "valence_top_at": "Γ", "conduction_bottom_at": "Γ", "least_direct_gap_eV": 0.8, "least_direct_gap_at": "Γ", "band_gap_with_spin_orbit_eV": null}, "ground_state": {"method": "r²SCAN", "program": "dft", "energy_above_hull_meV_per_atom": 2, "band_gap_eV": 0.27, "band_gap_with_spin_orbit_eV": 0.15, "magnetic_order": "ferromagnetic", "kind_of_order_is_decided_in_this_method": false}, "notes_on_the_results": {"notes": ["The valence top is in the majority spin, and the conduction bottom in the other.", "The remaining notes are on the crystal's structure and ground state.", "The magnetic order is undecided, since the lowest states are too close to rank with confidence.", "The gap depends on the order: in r²SCAN and on the same k-points, another state, with opposed spins and no net moment, has a gap that is 0.12 eV wider.", "Calculated moments can open a gap as narrow as this crystal's in one that is really a metal, as r²SCAN's do in TaSe₂, though a real gap may also be wider."]}, "run_times": {"this_property": ["HSE06 single point with band energies, 3 runs (15 atoms, 25 k-points, spin-polarised): from 32 s to 2.1 min (both of those: bands at 4 k-points) on 16 vCPUs, summing to 3.8 min.", "PBEsol+U single point, 6 runs (15 atoms, 2×2×2 k-mesh, spin-polarised): 10 to 29 s each on 4 vCPUs (Intel Xeon), summing to 1.8 min.", "PBEsol+U search for the lowest filling of the orbitals (15 atoms, 2×2×2 k-mesh, spin-polarised, light settings): 20 s on 4 vCPUs (Intel Xeon).", "Together these used 68 vCPU-minutes."]}}